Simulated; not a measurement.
{"formula": "K3PaO4", "space_group": "Cmmm", "property": "spin–orbit splittings at the band edges", "method": {"name": "r²SCAN with spin–orbit coupling", "program": "dft", "known_error": "In our tests on 11 semiconductors with no atom heavier than tellurium, r²SCAN's split-off energies were typically 5% under the measured ones (in Carrier and Wei, arXiv:cond-mat/0403409), while its gaps are usually too narrow, and its spin splittings have had only one test against measurement (Sakano et al., arXiv:1205.3005)."}, "notes": ["The bands, and so the gap, were made self-consistent with spin–orbit coupling, with no atom moved.", "The crystal has an inversion, which with time reversal keeps every level twofold, so no band's spins are split.", "Coordinates of k are in the reciprocal axes of the conventional cell.", "The remaining notes are on the crystal's structure and ground state.", "Few compounds of Pa have been made, so a missing competing phase is likelier than usual.", "Where empty 5f levels set the gap, that in r²SCAN can be far narrower than a hybrid functional's, and we haven't tested it against measurement.", "With spin–orbit coupling a gap in r²SCAN is usually too narrow, so it needn't be nearer the real one than the gap without."], "caution": "The crystal's structure or ground state is in some doubt; see the notes after the results.", "values": {"r²SCAN_gap_without_the_coupling_eV": 3.44, "r²SCAN_gap_with_the_coupling_eV": 3.29, "valence_top_at": "Γ", "conduction_bottom_at": "near k = (0.08, 1, 0)", "valence_spin_splitting_meV": 0, "valence_spin_splitting_coefficient_α_eV_Å": 0, "conduction_spin_splitting_meV": 0, "conduction_spin_splitting_coefficient_α_eV_Å": 0}, "structure": {"cell": {"a": 7.395, "b": 10.836, "c": 3.627}, "sites": [["K", "2a", 0, 0, 0], ["K", "4f", 0.25, 0.25, 0.5], ["Pa", "2b", 0.5, 0, 0], ["O", "4h", 0.302, 0, 0.5], ["O", "4i", 0, 0.3124, 0]], "relaxed_in": "r²SCAN", "starting_structure": "a calculated one from the Alexandria database"}, "ground_state": {"method": "r²SCAN", "program": "dft", "energy_above_hull_meV_per_atom": 27, "magnetic_order": "none"}, "notes_on_the_results": {"notes": ["Without the coupling, neither edge is a threefold level that lies clear of the other bands, so no split-off energy is given.", "The remaining notes are on the crystal's structure and ground state.", "The crystal lies 27 meV per atom above another structure of this formula, one built by analogy with a form of K₃SbO₄, in space group P2/c."]}, "run_times": {"this_property": ["r²SCAN+SOC single point with band energies (8 atoms, 72 k-points, with a search for the band edges over many further k-points): 9 s on 16 vCPUs (Intel Xeon)."]}}